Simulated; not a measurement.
{"formula": "LaCr2P2", "space_group": "I4/mmm", "property": "Bader charges", "method": {"name": "r²SCAN, with Bader's analysis of the density", "program": "our DFT code", "known_error": "In our tests on over 100 crystals, our DFT code's and VASP's mean charges of an element differed by 0.01 e in the median, and by about 0.3 e at most, in perchlorates, where our DFT code's match a calculation with all the electrons."}, "notes": ["A Bader charge is not an oxidation state: in a salt it's usually smaller, and in an alloy it also counts how the atoms share the space.", "Our own script averages the atoms' charges, and gives any maximum of the density on a bond between two like atoms of a non-metal or metalloid to those atoms.", "Electrons between the atoms, as in an electride, count as an atom's unless the density has a maximum there.", "The remaining notes are on the crystal's structure and ground state.", "r²SCAN puts the magnetic metals Cr, Fe and Co too low in energy beside many of their compounds, so one that has been made can seem unstable, most of all where that element is among its competing phases.", "r²SCAN can give a metal moments that are too large, or that the real one lacks, and can choose the wrong order.", "r²SCAN's large moments on Cr made several metals' volumes over 5% too large in our tests."], "values": {"mean_charges_e": {"La": 1.57, "Cr": 0.74, "P": -1.52}, "mean_basin_volumes_Å3": {"La": 21.7, "Cr": 12.0, "P": 22.4}}, "structure": {"cell": {"a": 3.928, "c": 11.724}, "sites": [["La", "2a", 0, 0, 0], ["Cr", "4d", 0, 0.5, 0.25], ["P", "4e", 0, 0, 0.3673]], "relaxed_in": "r²SCAN", "starting_structure": "a calculated one from the Alexandria database"}, "ground_state": {"method": "r²SCAN", "program": "our DFT code", "energy_above_hull_meV_per_atom": 20, "magnetic_order": "antiferromagnetic"}, "run_times": {"this_property": ["Our DFT code, r²SCAN single point with Bader charges (10 atoms, 784 k-points, spin-polarised): 16 s on 16 vCPUs (AMD EPYC)."]}}